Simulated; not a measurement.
{"formula": "Fe2RuIr9", "space_group": "P4/mmm", "property": "relaxed structure and formation energy", "method": {"name": "r²SCAN", "program": "dft", "known_error": "On magnetic metals in our tests, it missed measured formation enthalpies by 0.08 eV per atom and volumes by 2% on average. Its competing phases and elements may have used any of our builds. Put on one zero, their energies agreed within 0.13 meV per atom in nine of ten, but about one magnetic run in fifty ended in another state."}, "notes": ["A learned potential took the relaxation's first steps, and DFT finished it. No distortion of lower symmetry was looked for, except any that an order of spins or orbitals brings, so the crystal may be unstable against one.", "The values with spin–orbit coupling rest on a further run, with no atom moved and the spins started along c. All the others leave it out.", "The hull is built from a list of measured and predicted phases of these elements, in the same method. Most of those were relaxed by a learned potential and then loosely by DFT, which in a few left the potential's cell as it was.", "In our tests the cohesive energies of 22 transition metals missed by 0.4 eV per atom on average, and a compound carries its elements' errors in proportion.", "The states at the Fermi level are averaged over about 0.1 eV.", "A label such as Ir1 counts that element's sites, in the structure's order.", "The formation energy is relative to ferromagnetic bcc Fe, hcp Ru and fcc Ir.", "Our list of phases has no other structure of this formula, so none was compared.", "r²SCAN puts the magnetic metals Cr, Fe and Co too low in energy beside many of their compounds, so one that has been made can seem unstable, most of all where that element is among its competing phases. In our tests, the formation energies of CoSb, Co₂P, Zr₂Co, HfCo₂, FeGe, FeSi and Cr₃Si lay about 0.1 to 0.2 eV per atom above measured ones, but those of Pt's alloys with Cr or Fe (CrPt₃, FePt, FePt₃ and Fe₃Pt) lay about as far below.", "r²SCAN can give a metal moments that are too large, or that the real one lacks, and can choose the wrong order."], "structure": {"cell": {"a": 3.81, "c": 11.477}, "sites": [["Fe", "2g", 0, 0, 0.3374], ["Ru", "1a", 0, 0, 0], ["Ir", "1c", 0.5, 0.5, 0], ["Ir", "2e", 0, 0.5, 0.5], ["Ir", "2h", 0.5, 0.5, 0.3331], ["Ir", "4i", 0, 0.5, 0.1655]], "relaxed_in": "r²SCAN", "before_relaxation": {"source": "a calculated one from the Alexandria database", "space_group": "P4/mmm", "cell": {"a": 3.84, "c": 11.51}, "sites": [["Fe", "2g", 0, 0, 0.3349], ["Ru", "1a", 0, 0, 0], ["Ir", "1c", 0.5, 0.5, 0], ["Ir", "2e", 0, 0.5, 0.5], ["Ir", "2h", 0.5, 0.5, 0.3333], ["Ir", "4i", 0, 0.5, 0.1674]]}}, "values": {"formation_energy_eV_per_atom": -0.083, "energy_above_hull_meV_per_atom": 7, "cohesive_energy_eV_per_atom": 6.73, "band_gap_eV": 0.0, "states_at_fermi_level_per_eV_per_atom": 0.77, "unenhanced_sommerfeld_coefficient_mJ_per_K2_per_mol_of_atoms": 1.81, "density_g_per_cm3": 19.37, "volume_Å3_per_atom": 13.88, "magnetic_order": "antiferromagnetic", "kind_of_order_is_decided_in_this_method": true, "net_moment_μB_per_formula_unit": 0.0, "formation_energy_with_spin_orbit_eV_per_atom": -0.087, "band_gap_with_spin_orbit_eV": 0.0, "states_at_fermi_level_with_spin_orbit_per_eV_per_atom": 0.81, "dimensions_of_bonding": 3, "is_polar": false, "nearest_neighbours_Å": {"Fe–Ir": 2.67, "Ir–Ir": 2.69, "Ru–Ir": 2.69}, "neighbours": {"Fe": "12 Ir (4 at 2.67, 4 at 2.69 and 4 at 2.74 Å) [cuboctahedron]", "Ru": "12 Ir at 2.69 Å [cuboctahedron]", "Ir1": "8 Ir at 2.69 Å and 4 Ru at 2.69 Å [cuboctahedron]", "Ir2": "4 Fe at 2.67 Å and 8 Ir (4 at 2.69 and 4 at 2.70 Å) [cuboctahedron]", "Ir3": "4 Fe at 2.69 Å and 8 Ir (4 at 2.70 and 4 at 2.71 Å) [cuboctahedron]", "Ir4": "2 Ru at 2.69 Å, 8 Ir (6 at 2.69 and 2 at 2.71 Å) and 2 Fe at 2.74 Å [cuboctahedron]"}, "shortest_distances_of_other_pairs_Å": {"Fe–Fe": 3.73, "Ru–Ru": 3.81, "Fe–Ru": 3.87}, "lowest_mixture_of_other_formulas": [{"formula": "RuIr5", "space_group": "Cmmm", "share_of_atoms": 0.5, "formation_energy_eV_per_atom": -0.038, "structure_is_from": "Alexandria"}, {"formula": "FeIr", "space_group": "Pm-3m", "share_of_atoms": 0.278, "formation_energy_eV_per_atom": -0.2, "structure_is_by_analogy": true}, {"formula": "FeIr7", "space_group": "Fm-3m", "share_of_atoms": 0.222, "formation_energy_eV_per_atom": -0.071, "structure_is_from": "Alexandria"}], "energy_above_that_mixture_meV_per_atom": 7}, "run_times": {"relaxation_and_ground_state": ["The learned potential PET-OMat, first guess at the structure, which DFT may not use (12 atoms): 17 s on 4 vCPUs (AMD EPYC).", "r²SCAN single point, 5 runs (12 atoms): from 11 s (256 k-points, light settings) to 27 s (256 k-points, spin-polarised, light settings) on 4 vCPUs (AMD EPYC), summing to 91 s.", "r²SCAN single point, 13 runs (spin-polarised): from 12 s (12 atoms, 486 k-points) to 48 s (24 atoms, 270 k-points) on 16 vCPUs (AMD EPYC), summing to 4.3 min.", "r²SCAN relaxation, 3 runs (spin-polarised): from 15 s (12 atoms, 256 k-points, 5 steps) to 56 s (24 atoms, 270 k-points, 4 steps) on 16 vCPUs (AMD EPYC), summing to 1.8 min.", "r²SCAN single point with band energies (24 atoms, 270 k-points, bands at 120 k-points, spin-polarised): 81 s on 16 vCPUs (AMD EPYC).", "r²SCAN single point with density of states (24 atoms, 72 k-points, 576-point k-mesh for the density of states, spin-polarised): 52 s on 16 vCPUs (AMD EPYC).", "r²SCAN+SOC single point with density of states (24 atoms, 72 k-points, 576-point k-mesh for the density of states): 2.7 min on 16 vCPUs (AMD EPYC).", "Together these used 3.1 vCPU-hours."]}}